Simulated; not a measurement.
{"formula": "LaZnSn", "space_group": "P-6m2", "property": "Bader charges", "method": {"name": "r²SCAN, with Bader's analysis of the density", "program": "our DFT code", "known_error": "In our tests on over 100 crystals, our DFT code's and VASP's mean charges of an element differed by 0.01 e in the median, and by about 0.3 e at most, in perchlorates, where our DFT code's match a calculation with all the electrons."}, "notes": ["A Bader charge is not an oxidation state: in a salt it's usually smaller, and in an alloy it also counts how the atoms share the space.", "Our own script averages the atoms' charges, and gives any maximum of the density on a bond between two like atoms of a non-metal or metalloid to those atoms.", "Electrons between the atoms, as in an electride, count as an atom's unless the density has a maximum there.", "The values leave out spin–orbit coupling."], "caution": "The crystal's structure or ground state is in some doubt; see the notes after the results.", "values": {"mean_charges_e": {"La": 1.47, "Zn": -0.48, "Sn": -0.99}, "mean_basin_volumes_Å3": {"La": 25.1, "Zn": 22.0, "Sn": 32.2}}, "structure": {"cell": {"a": 4.512, "c": 4.498}, "sites": [["La", "1a", 0, 0, 0], ["Zn", "1d", "1/3", "2/3", 0.5], ["Sn", "1f", "2/3", "1/3", 0.5]], "relaxed_in": "r²SCAN", "starting_structure": "a guess, made by putting other elements into a structure that a learned potential had relaxed, and scaling its cell"}, "ground_state": {"method": "r²SCAN", "program": "our DFT code", "energy_above_hull_meV_per_atom": 45, "magnetic_order": "none"}, "notes_on_the_results": {"notes": ["The remaining notes are on the crystal's structure and ground state.", "The crystal lies 45 meV per atom above another structure of this formula, one from the Materials Project in space group P6_3/mmc."]}, "run_times": {"this_property": ["Our DFT code, r²SCAN single point with Bader charges (3 atoms, 15×15×15 k-mesh): 25 s on 4 vCPUs (Intel Xeon)."]}}